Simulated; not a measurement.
{"formula": "ScN", "space_group": "Fm-3m", "property": "point defect", "of": {"defect": "Mg on Sc's site"}, "method": {"name": "r²SCAN supercell at one k-point, searched from several starting structures in PBEsol, relaxed in VASP, given its energies by single points in our DFT code, corrected for its size, and set against HSE06's band edges, with VASP's changes of energy in a larger supercell of 128 atoms", "program": "VASP 6.6.1 for the supercells' structures, with our DFT code for their energies, our DFT code for the band edges and the permittivity, and pydefect 0.10.1 for the correction", "known_error": "Twenty-four acceptors' levels were 0.26 eV from measured ones on average, and mostly too deep; formation energies were 0.5 eV off for Schottky and Frenkel pairs, nearly all in halides, and a like calculation of neutral oxygen vacancies was 0.8 eV off; those tests had no larger supercell, with which 21 acceptors' error fell from 0.22 to 0.16 eV. All those tests but the oxygen vacancies' had VASP's energies for the supercells, and not our DFT code's. The cells weren't relaxed again in our DFT code, which would usually change the energies only slightly."}, "notes": ["Charges from +1 to −1 were calculated, in a supercell of 54 atoms whose images lie 9.5 Å apart. There, at one mean-value k-point, away from Γ, VASP relaxed six defect structures with PBEsol, and then, with r²SCAN, the best at each charge that the defect held. A relaxation stops, often at its first step in the second functional, once it is predicted to gain under 4 meV more in the first or 8 meV in the second, and that gain is counted. One that runs out of steps may have up to 50 meV left. The size correction (after Kumagai and Oba) uses a static permittivity of 50.", "N₂ is taken as no richer than at 1000 K and 1 bar, and all else is at 0 K.", "Only the nearest neighbours are listed, so longer bonds may be left out."], "caution": "The crystal's structure or ground state is in some doubt; see the notes after the results.", "values": {"host_band_gap_eV": 0.92, "stable_charges": [0, -1], "transition_levels": [{"charges": "0/-1", "above_valence_band_eV": 0.0, "below_conduction_band_eV": 0.92, "kind": "shallow acceptor"}], "formation_energy_with_fermi_level_at_valence_band_top_eV": {"0": 1.25, "-1": 1.25}, "formation_energy_with_fermi_level_in_mid_gap_eV": 0.79, "growth_for_these_energies": {"favours_the_defect": "most", "chemical_potentials_from_elements_at_0_K_eV": {"Mg": -0.85, "Sc": -3.33}, "in_equilibrium_with": ["N₂ gas at 1000 K and 1 bar", "solid Mg₃N₂ from the Materials Project"]}}, "structure": {"cell": {"a": 4.498}, "sites": [["Sc", "4a", 0, 0, 0], ["N", "4b", 0.5, 0.5, 0.5]], "relaxed_in": "r²SCAN", "starting_structure": "a measured one from the Crystallography Open Database"}, "ground_state": {"method": "r²SCAN", "program": "our DFT code", "energy_above_hull_meV_per_atom": 0, "magnetic_order": "none"}, "notes_on_the_results": {"notes": ["Aligned by the mean electrostatic potential, HSE06's valence-band top lies 0.38 eV below r²SCAN's, and its conduction-band bottom 0.22 eV above r²SCAN's, whose gap is 0.32 eV with the supercell's settings. Unless it is said below, a deep level stays put while those edges move, so its depth changes by that edge's shift.", "The formation energies and levels are from single points in our DFT code with r²SCAN, at the same k-point, on the structures that VASP relaxed: the perfect cell's and the defect's at a charge of −1. The elements' energies are our DFT code's too, as the chemical potentials are. The structures, the spins, the orbitals that decide which states count, the band masses and the changes in the larger supercell are VASP's. So are r²SCAN's own gap and band edges above.", "With r²SCAN, VASP also relaxed the states that are stable or nearly so in a larger supercell, of 128 atoms whose images lie 12.7 Å apart, and corrected them likewise. That changed their energies by −0.06 eV at −1. The results include those changes, while the structures and any other state's energy are the first cell's. Counting from the valence-band top, the first cell alone gave (0/−1) shallow, under 0.01 eV from the valence-band top by a hydrogen-like model.", "The level (0/−1) is shallow: no deeper state of its hole was found by a search that began in PBEsol, and a hydrogen-like model with a calculated band mass of 0.53 free-electron masses binds it by under 0.01 eV.", "At a charge of −1, it has 6 N at 2.29 Å, where Sc had 6 N at 2.25 Å.", "The remaining notes are on the crystal's structure and ground state.", "In r²SCAN, a gap as narrow as this crystal's is often half the real one, or less."]}, "run_times": {"this_property": ["Our DFT code, r²SCAN single point, 3 runs: from 4 s (2 atoms, 7×7×7 k-mesh) to 11 s (54 atoms, 1 k-point, charged cell) on 4 vCPUs, summing to 20 s.", "Our DFT code, HSE06 single point with band energies (2 atoms, 9×9×9 k-mesh, bands at 1 k-point): 7 s on 16 vCPUs (AMD EPYC).", "Our DFT code, r²SCAN single point with band energies (2 atoms, 9×9×9 k-mesh, bands at 4 k-points): 3 s on 4 vCPUs (AMD EPYC).", "Our DFT code, r²SCAN DFPT Γ-point phonons, permittivity and Born charges with their ground state (2 atoms, 10×10×10 k-mesh, 14×14×14 k-mesh for the density and further k-points of its own for the field's response): 13 s on 4 vCPUs (AMD EPYC).", "pydefect, finite-size charge corrections, 7 runs: 2 to 3 s each on 4 vCPUs (AMD EPYC), summing to 19 s.", "Its runs, timed or not, include those on the perfect crystal, and any on an element, but not those behind its hull of competing phases."]}}